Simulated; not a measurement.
{"reaction": "[WO₄]²⁻ + C₆H₅NO₂ ⇌ [WO₃(C₆H₄NO₂)(OH)]²⁻", "what": "Exchange of hydroxide, oxide or water for C₆H₅NO₂, to give W(VI) with 1 × picolinate, at a net charge of −2", "ligand": {"name": "picolinate", "as_a_neutral_molecule": "C₆H₅NO₂", "SMILES_without_its_movable_protons,_and_with_its_donors_numbered": "[n:1]1ccccc1C([O-:2])=[O:3]"}, "about": "An equilibrium in water at 25 °C and infinite dilution, of the sort that decides what wet etches, cleans and polishes dissolve and keep in solution. A complex here has one central atom, and is given in its lowest form found, with whatever number of bound waters that has. Ions and ligands are crossed to fill series, so many of these species would really precipitate, polymerise or react further, or form too slowly to be seen, and none of that is considered.", "series": ["Exchange of hydroxide, oxide or water for C₆H₅NO₂, to give M(VI) with 1 × picolinate, at a net charge of −2", "Exchange of hydroxide, oxide or water for L, with a charge of 0, to give W(VI) with 1 × L, at a net charge of −2", "Exchange of hydroxide, oxide or water for C₆H₅NO₂, to give W(VI) with n × picolinate, at a net charge of −2", "Exchange of hydroxide, oxide or water for C₆H₅NO₂, to give W(VI) with 1 × picolinate, at a net charge of q"], "method": {"solvent": "There are two models of the water, both inside a continuum. The fuller one gives each solute 12 explicit outer waters, beyond any that are bound to its centre. The other has no outer waters. The continuum has no hydrogen bonds, and hydrates small or highly charged ions too weakly, so without outer waters a reaction that neutralises charge is often too favourable by many powers of ten.", "structures": "The learned potential OrbMol-v2, with a cheap continuum and corrections from DFT, searched the number of bound waters, the donors, the protons' places, the shape and the conformation. The lowest forms were then relaxed in B3LYP-D4 by PySCF, in C-PCM water with SMD's radii, with def2-SVP on H to F, def2-TZVP on heavier atoms (less the main groups' f functions), and diffuse functions on N, chalcogens and halogens. They were ranked by their free energy in ωB97M-V, the main method, less 8 kJ/mol for each bound water, which is our estimate of its gain from outer waters. The lowest was given outer waters, as were any close second and any likely form with one or two more bound waters, which may last only among outer ones. The lowest of those was then taken, by that method and the potential's vibrations, or by DFT's own where those were in doubt. It's used in every method. The model with no outer waters uses the form from which that cluster was begun, which needn't be its own lowest. Except under its clusters, a species is described below as it is with no outer waters.", "outer_waters": "The learned potential searched about 250 arrangements of the outer waters on that form, and B3LYP-D4 relaxed the whole of the likeliest cluster in which the solute keeps its protons and ligands. Its vibrations are from one-sided differences of DFT's forces, less the potential's estimate of their anharmonic error. A solute X has the chemical potential of X(H₂O)₁₂, less that of (H₂O)₁₂ at a twelfth of the liquid's concentration. One minimum so stands for the liquid's many arrangements. Bound waters may come off as it relaxes, which leaves more than 12 outer ones, and those further ones are subtracted at water's own chemical potential. The solute's conformation isn't searched again among the waters, so it may keep an inner hydrogen bond that they would really open. A free ligand, or an ion with only water's ligands, usually has the mean of two or three independent searches. Any CCSD(T) value with outer waters is ωB97M-V's, plus what CCSD(T) changes in the reaction without them, in which each proton is for this counted as H₃O⁺ less H₂O. There is none if a species has another form among the waters.", "free_energies": "All methods share the terms for nuclear motion: a rigid rotor with B3LYP-D4's unscaled harmonic vibrations, from differences of its forces, with Grimme's free-rotor entropy for modes under about 100 cm⁻¹. Small imaginary wavenumbers, which waters' nearly free turns often give, count as real. The terms include the spin's multiplicity and the symmetry number, which for a complex and its clusters is that of its donors on the nearest ideal polyhedron, halved if it's chiral and its ligand isn't. A linear complex has the whole molecule's, if that is larger. Other forms, conformers and orbital degeneracy aren't counted. Solutes are at 1 mol/L, and water is the pure liquid.", "stand_ins": "So it searched again, with a closed-shell element standing in for the centre, for the forms and outer waters of [WO₄]²⁻, and for the forms and outer waters of [WO₃(C₆H₄NO₂)(OH)]²⁻. DFT relaxed both results with the real element, and the second was taken if it was clearly lower or a new form.", "energies": "Final energies are single points by PySCF, in the def2-TZVPD basis with density fitting, in SMD's continuum of water at 25 °C, with SMD18's radii for Br and I and at least 2 Å for each metal. Elements past Kr have def2's scalar-relativistic core potentials, and there is no other relativity, no spin–orbit coupling and no counterpoise correction. The second continuum is C-PCM, with 1.2 times the van der Waals radii (1.32 Å for H, and at least 2.4 Å for metals) and no surface tensions. The values in a vacuum are on the same structures. There most ions with two or more negative charges don't bind their last electrons, which only the basis holds in. CCSD(T) is a composite estimate of its basis limit in a vacuum, with ωB97M-V's solvation energy added: Hartree–Fock in quadruple zeta, MP2's correlation extrapolated from triple and quadruple zeta (both by PySCF), and Psi4's DLPNO-CCSD(T) less its local MP2 in triple zeta, with its normal cut-offs, but for a tight one on pairs and looser ones on triples. The bases are jun-cc-pV(n+d)Z for H, B to F and Al to Cl, cc-pwCVnZ for the d block, and aug-cc-pwCVnZ less its highest diffuse shell for the heavier p block, with core potentials from Cu on. The d block's outer cores and the heavier p block's d shells are correlated, and other cores are frozen. On 14 small reactions of ours, the local approximation was 0.014 eV (0.6% of their mean size) from canonical CCSD(T) on average, and at most 0.04 eV (3%), and bound every complex a little too weakly. The local approximation can err more for a metal's oxo ions than for other species. On seven such reactions it was within 0.04 eV of canonical CCSD(T) for four, and off by 1.0, 2.2 and 2.3 powers of ten for the rest, the last being for HMnO₄'s pKa with no outer waters, which it puts at −2.0 against the canonical −4.3 (about 50% off).", "water": "With outer waters, a water molecule's chemical potential is the step from (H₂O)₁₂ to (H₂O)₁₃, by the means of about 16 searches of each. Without them, it's that of one molecule in the continuum, at 55.34 mol/L.", "properties": "Charges, spins and Wiberg's bond orders are of ωB97M-V's orbitals in SMD, in intrinsic atomic orbitals that are built on the free atoms' Hartree–Fock orbitals. The frontier levels are that calculation's too, where the lowest empty one is often a diffuse state, and the dipole is about the centre of mass.", "tests": "Of 464 species that were searched again with twice the starts, 13 came out over 14 kJ/mol lower with outer waters, which is 2.5 powers of ten in a constant, and 13 as much higher. The largest fall was 25 kJ/mol. Of 925 searches of outer waters on ions that had several, 1 ended over 25 kJ/mol above their middle one, or the lower of two. Such a stray is left out, but wouldn't be noticed in a complex with a ligand, which nearly always has only one. In 189 reactions with no outer waters, ωB97M-V/def2-QZVPPD was 2.9 kJ/mol from the main method on average (4.2% of their free energies' mean size). In 189 reactions with no outer waters, ωB97M-V by Psi4 was 0.9 kJ/mol from the main method on average (1.3% of their free energies' mean size).", "runs": "The runs below include those on rival forms, whose warnings needn't apply to the forms that are used."}, "results": [{"model": "with 12 outer waters", "equation": "[WO₄]²⁻ + C₆H₅NO₂ ⇌ [WO₃(C₆H₄NO₂)(OH)]²⁻", "known_error": "We found too few measured constants of this sort to check it. As a rough guide, this is the check of our binding constants. Against 553 binding constants that were measured, or follow from measured constants, ωB97M-V's values with 12 outer waters were 2.5 powers of ten off on average (50% of their mean size), with a mean error of +1.8.", "scatter": "Independent searches of one solute's outer waters scatter by about 6 kJ/mol, which here is a standard deviation of about 1.3 in the value.", "log₁₀ K of exchange": {"ωB97M-V": 4.3, "PBE0-D3(BJ)": 0.7, "r²SCAN-D4": 2.7, "CCSD(T)": 4.9}, "agreement": "The 4 methods agree in sign, and span 4.2, or 98% of ωB97M-V's value. They share the structures and the model of the water, whose errors aren't in that spread."}, {"model": "with no outer waters", "equation": "[WO₄]²⁻ + C₆H₅NO₂ ⇌ [WO₃(C₆H₄NO₂)(OH)]²⁻", "known_error": "We found too few measured constants of this sort to check it. As a rough guide, this is the check of our binding constants. Against 553 binding constants that were measured, or follow from measured constants, ωB97M-V's values with no outer waters were 9.3 powers of ten off on average (185% of their mean size), with a mean error of +9.3.", "log₁₀ K of exchange": {"ωB97M-V": 1.4, "PBE0-D3(BJ)": -0.4, "r²SCAN-D4": 1.1, "LC-ωPBE-D3(BJ)": 1.1, "CCSD(T)": 2.0}, "agreement": "The 5 methods differ in sign, and span 2.4, or 171% of ωB97M-V's value. They share the structures and the model of the water, whose errors aren't in that spread.", "in_another_continuum": {"ωB97M-V in C-PCM": 4.4}}], "free_energy's_parts_kJ_per_mol": {"ωB97M-V energy in a vacuum": -209.7, "ωB97M-V SMD solvation": 160.3, "B3LYP-D4 nuclear motion, with spin and symmetry": 41.2, "total with no outer waters": -8.1, "ωB97M-V change to the model with outer waters": -16.2, "total with 12 outer waters": -24.4}, "species": [{"species": "[WO₄]²⁻", "spin": "singlet", "coordination_number": 4, "shape": "tetrahedral", "bonds_to_the_centre": [{"donor": "O", "B3LYP-D4_lengths_Å": [1.795, 1.795, 1.795, 1.795], "ωB97M-V_bond_orders": [1.31, 1.31, 1.31, 1.31]}], "ωB97M-V_charges_e": {"W": 1.99, "O, on average": -1.0}, "ωB97M-V_levels_eV": {"highest filled": -9.658, "lowest empty": 1.085}, "ωB97M-V_dipole_D": 0.0, "ωB97M-V_SMD_solvation_energy_kJ_per_mol": -933.3, "CCSD_T1_diagnostic": 0.0237, "B3LYP-D4_zero_point_energy_kJ_per_mol": 28.0, "B3LYP-D4_symmetric_stretch_of_the_bonds_to_the_centre_cm⁻¹": 911, "symmetry_number": 12, "searched": {"relaxations by the learned potential": 528, "constitutions ranked by DFT": 23, "forms that DFT began to relax": 11}, "its_clusters_with_outer_waters": [{"hydrogen_bonds_given_to_the_outer_waters": 0, "hydrogen_bonds_taken_from_them": 8, "ωB97M-V_charge_on_them_e": -0.57, "B3LYP-D4_bonds_to_the_centre_Å": {"O": [1.791, 1.792, 1.795, 1.796]}, "ωB97M-V_chemical_potential_less_that_with_no_outer_waters_kJ_per_mol": -34.4}, {"hydrogen_bonds_given_to_the_outer_waters": 0, "hydrogen_bonds_taken_from_them": 8, "ωB97M-V_charge_on_them_e": -0.56, "B3LYP-D4_bonds_to_the_centre_Å": {"O": [1.782, 1.79, 1.794, 1.812]}, "ωB97M-V_chemical_potential_less_that_with_no_outer_waters_kJ_per_mol": -26.1}, {"hydrogen_bonds_given_to_the_outer_waters": 0, "hydrogen_bonds_taken_from_them": 9, "ωB97M-V_charge_on_them_e": -0.61, "B3LYP-D4_bonds_to_the_centre_Å": {"O": [1.78, 1.789, 1.802, 1.805]}, "ωB97M-V_chemical_potential_less_that_with_no_outer_waters_kJ_per_mol": -30.8}]}, {"species": "C₆H₅NO₂", "spin": "singlet", "the_ligands'_movable_protons_are_on": {"ring N": 1}, "most_positive_proton": {"on": "N", "ωB97M-V_charge_e": 0.381, "B3LYP-D4_bond_length_Å": 1.028}, "ωB97M-V_most_negative_donor's_charge_e": -0.73, "ωB97M-V_levels_eV": {"highest filled": -10.221, "lowest empty": -0.222}, "ωB97M-V_dipole_D": 16.2, "ωB97M-V_SMD_solvation_energy_kJ_per_mol": -129.1, "CCSD_T1_diagnostic": 0.0158, "B3LYP-D4_zero_point_energy_kJ_per_mol": 273.9, "symmetry_number": 1, "searched": {"relaxations by the learned potential": 352, "constitutions ranked by DFT": 4, "forms that DFT began to relax": 4}, "its_clusters_with_outer_waters": [{"hydrogen_bonds_given_to_the_outer_waters": 1, "hydrogen_bonds_taken_from_them": 3, "ωB97M-V_charge_on_them_e": -0.12, "ωB97M-V_chemical_potential_less_that_with_no_outer_waters_kJ_per_mol": 2.3}, {"hydrogen_bonds_given_to_the_outer_waters": 1, "hydrogen_bonds_taken_from_them": 4, "ωB97M-V_charge_on_them_e": -0.17, "ωB97M-V_chemical_potential_less_that_with_no_outer_waters_kJ_per_mol": 5.0}, {"hydrogen_bonds_given_to_the_outer_waters": 1, "hydrogen_bonds_taken_from_them": 3, "ωB97M-V_charge_on_them_e": -0.11, "ωB97M-V_chemical_potential_less_that_with_no_outer_waters_kJ_per_mol": -0.5}]}, {"species": "[WO₃(C₆H₄NO₂)(OH)]²⁻", "spin": "singlet", "coordination_number": 6, "shape": "distorted octahedral", "opposite_each_other": ["O and OH", "O and carboxyl O of C₆H₄NO₂", "O and ring N of C₆H₄NO₂"], "bonds_to_the_centre": [{"donor": "carboxyl O of C₆H₄NO₂", "B3LYP-D4_lengths_Å": [2.245], "ωB97M-V_bond_orders": [0.28]}, {"donor": "ring N of C₆H₄NO₂", "B3LYP-D4_lengths_Å": [2.404], "ωB97M-V_bond_orders": [0.23]}, {"donor": "O", "B3LYP-D4_lengths_Å": [1.775, 1.781, 1.795], "ωB97M-V_bond_orders": [1.44, 1.42, 1.36]}, {"donor": "OH", "B3LYP-D4_lengths_Å": [2.069], "ωB97M-V_bond_orders": [0.52]}], "ωB97M-V_charges_e": {"W": 1.97, "C₆H₄NO₂": -0.63, "O, on average": -0.91, "OH": -0.61}, "most_positive_proton": {"on": "O", "ωB97M-V_charge_e": 0.374, "B3LYP-D4_bond_length_Å": 0.967}, "ωB97M-V_levels_eV": {"highest filled": -9.412, "lowest empty": 0.376}, "ωB97M-V_dipole_D": 16.78, "ωB97M-V_SMD_solvation_energy_kJ_per_mol": -902.0, "CCSD_T1_diagnostic": 0.0204, "B3LYP-D4_zero_point_energy_kJ_per_mol": 301.6, "symmetry_number": 0.5, "searched": {"relaxations by the learned potential": 440, "constitutions ranked by DFT": 40, "forms that DFT began to relax": 18}, "B3LYP-D4_harmonic_wavenumbers_cm⁻¹": "62 66 101 126 130 179 216 225 233 262 278 286 321 334 345 426 434 458 472 539 650 708 715 727 771 778 795 850 858 899 932 1008 1042 1046 1063 1106 1149 1199 1293 1338 1401 1468 1503 1626 1642 1662 3203 3210 3222 3230 3830", "B3LYP-D4_atoms_Å": "W 0.000 0.000 0.000; N -1.054 0.935 -1.948; C -2.363 1.178 -2.062; C -2.908 1.774 -3.202; C -2.057 2.124 -4.250; C -0.690 1.865 -4.125; C -0.227 1.266 -2.954; C 1.235 0.944 -2.734; O 1.510 0.381 -1.617; O 2.070 1.221 -3.609; H -2.990 0.889 -1.216; H -3.982 1.956 -3.256; H -2.451 2.592 -5.154; H 0.014 2.119 -4.917; O 0.241 1.739 0.377; O 1.192 -0.776 1.072; O -1.589 -0.334 0.717; O -0.209 -1.644 -1.238; H 0.458 -1.717 -1.934", "its_clusters_with_outer_waters": [{"hydrogen_bonds_given_to_the_outer_waters": 1, "hydrogen_bonds_taken_from_them": 9, "ωB97M-V_charge_on_them_e": -0.59, "B3LYP-D4_bonds_to_the_centre_Å": {"carboxyl O of C₆H₄NO₂": [2.201], "ring N of C₆H₄NO₂": [2.369], "O": [1.774, 1.784, 1.818], "OH": [2.036]}, "ωB97M-V_chemical_potential_less_that_with_no_outer_waters_kJ_per_mol": -44.4}], "the_first_cluster's_B3LYP-D4_atoms_Å": "W 0.000 0.000 0.000; N -1.290 1.201 -1.583; C -2.432 1.840 -1.313; C -3.161 2.496 -2.307; C -2.683 2.477 -3.617; C -1.484 1.815 -3.891; C -0.815 1.193 -2.840; C 0.503 0.487 -3.018; O 1.021 0.014 -1.950; O 1.021 0.402 -4.146; H -2.770 1.818 -0.277; H -4.089 3.007 -2.047; H -3.234 2.976 -4.417; H -1.065 1.779 -4.896; O 0.862 1.590 0.179; O 1.131 -1.091 0.844; O -1.379 0.191 1.100; O -0.890 -1.521 -1.020; H -0.276 -2.057 -1.567; O 4.235 -0.951 -1.689; H 4.000 -0.147 -1.151; H 5.203 -0.992 -1.685; O 3.370 -0.375 2.281; H 3.898 -1.202 2.226; H 2.515 -0.621 1.854; O 4.597 -2.895 1.897; H 5.496 -2.862 1.535; H 4.010 -3.001 1.107; O 2.794 -1.714 -3.988; H 3.351 -1.447 -3.225; H 2.210 -0.932 -4.127; O -3.292 -1.418 -2.141; H -2.357 -1.434 -1.783; H -3.323 -0.650 -2.731; O 3.611 1.149 -0.054; H 3.700 0.667 0.800; H 2.649 1.368 -0.074; O 1.267 3.567 -1.656; H 0.414 3.704 -2.093; H 1.100 2.836 -1.011; O 2.849 -2.878 -0.246; H 3.393 -2.264 -0.795; H 2.200 -2.268 0.188; O -1.556 -1.477 3.295; H -1.488 -0.887 2.508; H -2.477 -1.778 3.286; O -3.984 -0.689 0.511; H -3.873 -0.934 -0.433; H -3.093 -0.363 0.762; O 0.999 -3.216 -2.384; H 1.593 -3.258 -1.604; H 1.544 -2.718 -3.035; O -0.516 3.569 1.450; H -0.241 4.369 0.979; H -0.022 2.841 0.997"}], "run_times": ["a search by a learned potential (OrbMol-v2, with a cheap continuum), with single points by B3LYP-D4 in C-PCM water in PySCF, 3 runs (3 to 14 atoms): 18 to 163 s each on 8 vCPUs (AMD EPYC).", "relaxation of the likeliest forms by B3LYP-D4 in C-PCM water, in PySCF, 7 runs (3 to 14 atoms): 17 to 112 s each on 4 vCPUs (AMD EPYC).", "a search by a learned potential (OrbMol-v2, with a cheap continuum), with single points and forces by B3LYP-D4 in C-PCM water in PySCF, 2 runs (14 atoms): 142 to 185 s each on 8 vCPUs (AMD EPYC).", "a search by a learned potential (OrbMol-v2, with a cheap continuum and a closed-shell stand-in for the centre), with single points by B3LYP-D4 in C-PCM water in PySCF (14 atoms): 41 s on 8 vCPUs (AMD EPYC).", "a search by a learned potential (OrbMol-v2, with a cheap continuum and a closed-shell stand-in for the centre), with single points and forces by B3LYP-D4 in C-PCM water in PySCF (14 atoms): 165 s on 8 vCPUs (AMD EPYC).", "vibrations by B3LYP-D4 in C-PCM water, in PySCF, 3 runs (3 to 14 atoms): 5 to 304 s each on 4 vCPUs (AMD EPYC, Intel Xeon).", "def2-TZVPD single points in PySCF, in four functionals in SMD water, and in ωB97M-V also in C-PCM and a vacuum, 7 runs (3 to 19 atoms): 11 to 1,021 s each on 4 vCPUs (AMD EPYC).", "a search for forms with more bound waters by a learned potential (OrbMol-v2, with a cheap continuum), with single points by B3LYP-D4 in C-PCM water in PySCF, 2 runs (11 to 22 atoms): 37 to 105 s each on 8 vCPUs (AMD EPYC).", "a search of outer waters by a learned potential (OrbMol-v2, with a cheap continuum), 7 runs (41 to 55 atoms): 595 to 1,392 s each on 32 vCPUs (AMD EPYC, Intel Xeon).", "relaxation with outer waters by B3LYP-D4 in C-PCM water, in PySCF, 11 runs (41 to 55 atoms): 592 to 1,658 s each on 16 vCPUs (AMD EPYC, Intel Xeon).", "a search of outer waters by a learned potential (OrbMol-v2, with a cheap continuum), with a closed-shell stand-in for the centre, 4 runs (41 to 55 atoms): 392 to 1,306 s each on 32 vCPUs (AMD EPYC, Intel Xeon).", "vibrations with outer waters by B3LYP-D4 in C-PCM water, in PySCF, 12 runs (41 to 55 atoms): 1,155 to 2,509 s each on 32 vCPUs (AMD EPYC, Intel Xeon).", "def2-TZVPD single points in PySCF, in three functionals in SMD water, 6 runs (41 to 50 atoms): 569 to 937 s each on 16 vCPUs (AMD EPYC, Intel Xeon).", "a search by a learned potential (OrbMol-v2, with a cheap continuum), with single points and forces by B3LYP-D4 in C-PCM water in PySCF (25 atoms): 659 s on 16 vCPUs (Intel Xeon).", "relaxation of the likeliest forms by B3LYP-D4 in C-PCM water, in PySCF, 2 runs (22 atoms): 799 to 1,041 s each on 8 vCPUs (AMD EPYC).", "a search by a learned potential (OrbMol-v2, with a cheap continuum and a closed-shell stand-in for the centre), with single points and forces by B3LYP-D4 in C-PCM water in PySCF (25 atoms): 664 s on 16 vCPUs (AMD EPYC).", "def2-TZVPD single points in PySCF, in four functionals in SMD water, and in ωB97M-V also in C-PCM and a vacuum, 3 runs (22 atoms): 610 to 831 s each on 8 vCPUs (AMD EPYC, Intel Xeon).", "vibrations by B3LYP-D4 in C-PCM water, in PySCF (19 atoms): 618 s on 16 vCPUs (Intel Xeon).", "def2-TZVPD single points in PySCF, in three functionals in SMD water (55 atoms): 1,243 s on 32 vCPUs (AMD EPYC)."]}